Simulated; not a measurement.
{"formula": "Li4YNp3S8", "space_group": "R-3m", "property": "refractive index and optical absorption", "method": {"name": "r²SCAN by independent particles, moved to HSE06's gap, without excitons, local fields, phonons or spin–orbit coupling", "program": "dft", "known_error": "In our test on PbTe, whose gap spin–orbit coupling nearly closes, this method falsely made it a solar cell of 28% efficiency."}, "notes": ["Spin–orbit coupling, which is left out, splits a partly filled f shell, and may change the gap and this spectrum markedly.", "The onsets share the error of HSE06's gap. We have no test on such magnets, and in our tests on four magnetic dioxides of actinides HSE06 missed the measured gap by 0.3 eV on average.", "The remaining notes are on the crystal's structure and ground state.", "A partly filled 5f shell has several states in r²SCAN, and a calculation can end in one that is up to 0.1 eV per atom above the lowest, with another gap and another ranking of the magnetic orders.", "The ground state's moments on neptunium are the spins alone, without the orbital moments that spin–orbit coupling brings. The real moments on neptunium, and their order, may be quite different, or they may vanish.", "r²SCAN puts the filled 5f levels of neptunium too high and the empty ones too low, so the real gap may be much wider than r²SCAN's.", "The ground state's two gaps alone don't show whether spin–orbit coupling has inverted the bands.", "With spin–orbit coupling a gap in r²SCAN is usually too narrow, unless the bands are inverted, so it needn't be nearer the real one than the gap without.", "r²SCAN can choose the wrong magnetic order, or give one to a crystal that really has none."], "caution": "Some of these results are doubtful; see the notes after them.", "structure": {"cell": {"a": 8.005, "c": 18.507}, "sites": [["Li", "3a", 0, 0, 0], ["Li", "9e", 0.5, 0, 0], ["Y", "3b", 0, 0, 0.5], ["Np", "9d", 0.5, 0, 0.5], ["S", "6c", 0, 0, 0.2509], ["S", "18h", 0.1636, 0.8364, 0.5841]], "relaxed_in": "r²SCAN", "starting_structure": "a calculated one from the Alexandria database"}, "values": {"refractive_index_at_long_wavelengths": 2.71, "electronic_permittivity": 7.32, "refractive_index_at_589_nm": 2.85, "refractive_index_at_589_nm_by_polarisation": {"across c": 3.09, "along c": 2.48}, "birefringence_at_long_wavelengths": 0.552, "birefringence_at_589_nm": 0.614, "abbe_number": null, "onset_of_direct_absorption_at_1_per_μm_eV": 1.07, "onset_above_band_gap_eV": 0.07, "onset_of_direct_absorption_at_10_per_μm_eV": 1.7, "direct_absorption_at_589_nm_per_μm": 25, "efficiency_of_an_ideal_solar_cell_0.5_μm_thick_by_direct_absorption_percent": 28.6}, "ground_state": {"method": "r²SCAN", "program": "dft", "energy_above_hull_meV_per_atom": 25, "magnetic_order": "ferromagnetic", "kind_of_order_is_decided_in_this_method": false}, "notes_on_the_results": {"notes": ["Spin–orbit coupling takes much of r²SCAN's gap, so this spectrum, which lacks it, may be far from the real one.", "Every transition is moved up by 0.70 eV, which makes the least direct gap 1.03 eV, as in HSE06. The band gap in HSE06 is 1.00 eV, and without phonons nothing is absorbed between the two. The calculated cell is nearly 4 copies of a smaller one, whose bands it folds together, so the least direct gap here may be an indirect gap of that smaller cell.", "The transition across r²SCAN's least direct gap, at Γ in this cell's folded zone, is weak: its Kane energy 2|p|²/m is 0.22 eV, as a mean over polarisations (0.34 across c and 0.00 along c). Several states lie at each end, and the Kane energy is summed over those at one end. The first transition at that point whose mean Kane energy is 1 eV or more lies 0.32 eV higher.", "Some polarisation reaches 1 per μm at 1.06 eV, and at 1.78 eV all of them do, a spread of 0.72 eV. By axis, it is first reached at 1.06 eV across c and 1.78 eV along c.", "Up to 8 eV, the mean ε₂, smoothed by 0.1 eV, has peaks of 5.6 at 2.1 eV and 6.7 at 5.6 eV.", "Light of 589 nm lies above the direct gap, so the index there is the real part of a complex one, which we haven't tested and which can change fast with the wavelength. The mean index doesn't rise from 656 nm to 486, where it is 2.91 and 2.37, so it has no Abbe number.", "Sunlight (AM1.5G) offers 48.1 mA/cm² above the band gap of 1.00 eV, of which a film 500 nm thick on a mirror, with no reflection at its front, absorbs 43.9. With only the radiative loss of a perfect absorber with that gap, a film's efficiency would be 28.6%. That is as uncertain as the absorption near the edge.", "The shift exceeds the gap that it corrects, so the strength of the absorption near the edge is uncertain. Where that absorption is strong, the index is uncertain too, even at long wavelengths. In a magnet one shift for all transitions is crude, and those within an ion's own shell, which colour many such crystals, are missing. With Np, spin–orbit coupling could lower the edge by anything from almost nothing to about 1.2 eV, and no value from this spectrum is corrected for that. If p, d or f levels of Np form a band edge, spin–orbit coupling mixes them, which can brighten a weak or forbidden transition, though not one that parity forbids, and can shrink the spread between polarisations. r²SCAN misplaces the f levels of Np, so the transitions from or to them are unreliable.", "The remaining notes are on the crystal's structure and ground state.", "The magnetic order is undecided, since the lowest states are too close to rank with confidence.", "The gap depends on the order: in r²SCAN and on the same k-points, another state, with opposed spins and no net moment, has a gap that is 0.18 eV wider."]}, "run_times": {"this_property": ["HSE06 single point with band energies (16 atoms, 3×3×3 k-mesh, bands at 3 k-points, spin-polarised): 6.0 min on 16 vCPUs (Intel Xeon).", "PBEsol+U single point, 2 runs (16 atoms, 2×2×2 k-mesh, spin-polarised): 18 s to 1.8 min each on 4 vCPUs (Intel Xeon).", "PBEsol+U search for the lowest filling of the orbitals (16 atoms, 2×2×2 k-mesh, spin-polarised, light settings): 98 s on 4 vCPUs (Intel Xeon).", "HSE06 single point with band energies, with its SCF unconverged, 2 runs (16 atoms, 3×3×3 k-mesh, bands at 3 k-points, spin-polarised): 2.3 to 3.8 min each on 16 vCPUs (Intel Xeon).", "r²SCAN single point with independent-particle optics, 2 runs (16 atoms, 128 k-points, spin-polarised): 2.8 min (1 k-point for the optics, 61 empty bands) and 16 min (106 empty bands, k·p interpolation between the k-points) on 16 vCPUs (Intel Xeon).", "Together these used 8.4 vCPU-hours."]}}